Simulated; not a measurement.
{"formula": "Mg3MnS4", "space_group": "P2/c", "property": "band gap and magnetic moments under pressure", "method": {"name": "r²SCAN, from cells of slightly less and more volume with the shape and atoms relaxed, at 0 K", "program": "dft", "known_error": "In our tests of r²SCAN on nine mostly stiff crystals without moments, the gap's dE/d ln V was on average 1.0 eV from the measured one and its dE/dP 7 meV per GPa, though a soft crystal's error per GPa can be many times that, and those tests say nothing of a magnet's slopes."}, "notes": ["The remaining notes are on the crystal's structure and ground state.", "r²SCAN can choose the wrong magnetic order, or give one to a crystal that really has none."], "caution": "Some of these results are doubtful; see the notes after them.", "structure": {"cell": {"a": 6.371, "b": 7.359, "c": 6.372, "beta": 109.46}, "sites": [["Mg", "2e", 0, 0.1249, 0.25], ["Mg", "2e", 0, 0.6254, 0.25], ["Mg", "2f", 0.5, 0.3746, 0.25], ["Mn", "2f", 0.5, 0.8741, 0.25], ["S", "4g", 0.2502, 0.3751, 0.4999], ["S", "4g", 0.2503, 0.1247, 0.0001]], "relaxed_in": "r²SCAN", "starting_structure": "a calculated one from the Alexandria database"}, "values": {"gap_slope_with_pressure_meV_per_GPa": null, "gap_slope_with_log_volume_eV": null, "least_direct_gap_slope_with_log_volume_eV": 2.79, "log_moment_slope_with_log_volume": 0.1, "hydrostatic_bulk_modulus_GPa": 80.8}, "ground_state": {"method": "r²SCAN", "program": "dft", "energy_above_hull_meV_per_atom": 19, "band_gap_eV": 2.71, "magnetic_order": "antiferromagnetic"}, "notes_on_the_results": {"notes": ["With 2% less and more volume (steps of 0.02 in ln V), and the shape and atoms relaxed, in the same magnetic order, the pressure changes by +1.68 and −1.55 GPa, which is a bulk modulus of 80.8 GPa. Each 1% of volume changes a by 0.33%, b by 0.34% and c by 0.33%, and the angles too.", "The r²SCAN gap changes by −62 meV when squeezed and by +52 meV when stretched. Those make no single slope. The squeezed side alone gives a dE/d ln V of 3.10 eV and the stretched side 2.58, and neither counts as a result.", "The least direct gap changes by −58 meV when squeezed and by +54 meV when stretched, so its dE/d ln V is 2.79 eV and its dE/dP is −34.5 meV per GPa.", "The integral of the spin density's size, which is 0.61 μB per atom, changes by −0.20% when squeezed and by +0.19% when stretched, so d ln m/d ln V is 0.10.", "The remaining notes are on the crystal's structure and ground state.", "Without a U, the gap in r²SCAN of a compound with moments on an open d shell can be several times too narrow."]}, "run_times": {"this_property": ["r²SCAN relaxation in a fixed cell, 7 runs (32 atoms, 75 k-points, spin-polarised): from 24 s (1 step) to 55 s (5 steps) on 16 vCPUs (AMD EPYC), summing to 4.8 min.", "r²SCAN single point with band energies, 3 runs (32 atoms, 75 k-points, spin-polarised): from 37 s (bands at 41 k-points) to 46 s (bands at 42 k-points) on 16 vCPUs (AMD EPYC), summing to 2.0 min.", "Together these used 1.8 vCPU-hours."]}}